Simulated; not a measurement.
{"formula": "CdZnTeSe", "space_group": "P3m1", "property": "band gap", "method": {"name": "HSE06, without phonons or spin–orbit coupling, but for the values that name the coupling", "program": "dft", "known_error": "In our tests on 27 semiconductors to which it gave under 1 eV, HSE06 missed the measured gap by 0.2 eV on average."}, "notes": ["The change that spin–orbit coupling makes to the gap is from HSE06 made self-consistent with it.", "In our tests on 16 gaps under 4 eV, HSE06 with the coupling was 0.2 eV narrower than measured on average, and it can be 1 eV narrower in an ionic crystal.", "The remaining notes are on the crystal's structure and ground state.", "The ground state's two gaps alone don't show whether spin–orbit coupling has inverted the bands."], "structure": {"cell": {"a": 4.268, "c": 7.159}, "sites": [["Cd", "1a", 0, 0, 0], ["Zn", "1b", "1/3", "2/3", 0.4616], ["Te", "1b", "1/3", "2/3", 0.8285], ["Se", "1a", 0, 0, 0.3667]], "relaxed_in": "r²SCAN+rVV10", "starting_structure": "a calculated one from the Alexandria database"}, "values": {"band_gap_eV": 0.78, "gap_type": "direct", "valence_top_at": "Γ", "conduction_bottom_at": "Γ", "least_direct_gap_eV": 0.78, "band_gap_with_spin_orbit_eV": 0.48, "least_direct_gap_with_spin_orbit_eV": 0.48}, "ground_state": {"method": "r²SCAN+rVV10", "program": "dft", "energy_above_hull_meV_per_atom": 107, "band_gap_eV": 0.33, "band_gap_with_spin_orbit_eV": 0.07, "magnetic_order": "none"}, "run_times": {"this_property": ["HSE06 single point (4 atoms, 196 k-points): 15 s on 16 vCPUs (AMD EPYC).", "HSE06+SOC single point (4 atoms, 196 k-points): 89 s on 16 vCPUs (AMD EPYC).", "HSE06+SOC single point with band energies (4 atoms, 196 k-points, bands at 4 k-points): 3.7 min on 16 vCPUs (AMD EPYC).", "Together these used 87 vCPU-minutes."]}}